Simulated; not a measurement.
{"formula": "CsBaUO4", "space_group": "I4mm", "property": "effective masses", "method": {"name": "r²SCAN+U without spin–orbit coupling or phonons, as the bare bands' conductivity masses, averaged over each edge's carriers at 300 K", "program": "The DFT code and BoltzTraP2 26.3.1"}, "notes": ["A carrier's mass is the harmonic mean over directions.", "The distance to the next band is the least at one k-point, among the states within 0.1 eV of the edge.", "The moments are held in their order, which a real crystal may have lost at 300 K. Another order, even of nearly the same energy, can halve or double a heavy mass.", "Values are capped at 50 mₑ. A heavier mass is only rough, and the interpolation's noise can make it far too light.", "These masses can depend strongly on the U, and with the same U two codes differed by a quarter in one of our tests. Real carriers in such a crystal may hop as small polarons, which are left out.", "In reality an actinide's 5f bands are much changed by spin–orbit coupling and by correlation, which are left out, so the figures for any edge that is made of them are only a rough guide.", "The remaining notes are on the crystal's structure and ground state.", "The ground state's moments on uranium are the spins alone, without the orbital moments that spin–orbit coupling brings. The real moments on uranium, and their order, may be quite different, or they may vanish.", "In our tests on UO₂, CeO₂ and CeF₃, the gap in r²SCAN+U was about 1 to 3 eV too narrow (against the measured gaps in Chen and Kaltsoyannis, J. Phys. Chem. C 126, 11426, 2022; Lukens et al., Chemical Science, 2023; and Itoh et al., Journal of Luminescence, 2009).", "With spin–orbit coupling a gap in r²SCAN+U is usually too narrow, so it needn't be nearer the real one than the gap without.", "r²SCAN+U can choose the wrong magnetic order, or give one to a crystal that really has none."], "caution": "Some of these results are doubtful; see the notes after them.", "values": {"electron_mass_mₑ": 2.7, "electron_masses_by_direction_mₑ": {"in the ab plane": 2.1, "along c": 7.7}, "electron_density_of_states_mass_mₑ": 3.9, "effective_density_of_conduction_states_at_300_K_per_cm3": 1.9e+20, "distance_to_the_next_conduction_band_of_its_spin_eV": 0.0, "hole_mass_mₑ": "over 50", "hole_masses_by_direction_mₑ": {"in the ab plane": "over 50", "along c": "over 50"}, "hole_density_of_states_mass_mₑ": 32, "effective_density_of_valence_states_at_300_K_per_cm3": 4.6e+21, "distance_to_the_next_valence_band_of_its_spin_eV": 1.07}, "structure": {"cell": {"a": 4.447, "c": 13.861}, "sites": [["Cs", "2a", 0, 0, 0], ["Ba", "2a", 0, 0, 0.2974], ["U", "2a", 0, 0, 0.6507], ["O", "2a", 0, 0, 0.5034], ["O", "2a", 0, 0, 0.798], ["O", "4b", 0, 0.5, 0.1667]], "relaxed_in": "r²SCAN+U (U = 1 eV on uranium)", "starting_structure": "a calculated one from the Alexandria database"}, "ground_state": {"method": "r²SCAN+U", "program": "dft", "energy_above_hull_meV_per_atom": 33, "magnetic_order": "antiferromagnetic"}, "notes_on_the_results": {"notes": ["Holes: 190 mₑ in the ab plane and 17000 along c, with a harmonic mean of 290. Their density-of-states mass, with all bands and valleys, is 32.2 mₑ. At the edge's own wavevector, the next band of its spin lies 1.37 eV lower. Among the states within 0.1 eV of the edge, that vertical distance falls to about 1.07 eV.", "The magnetic cell is twice as large as the crystal's primitive cell. That folds the bands, so the next band can be the same one, brought from another wavevector."], "on_the_method": {"known_error": "We have no test on magnets or on bands as narrow as its holes', whose masses depend strongly on the functional and the U, and whose real carriers often hop as small polarons."}}, "run_times": {"this_property": ["r²SCAN+U single point with band energies, 5 runs (14 atoms, 144 k-points, spin-polarised): from 49 s (bands at 42 k-points) to 3.3 min (bands at 227 k-points) on 16 vCPUs (Intel Xeon), summing to 11 min.", "BoltzTraP2, band interpolation and Boltzmann transport (14 atoms, 8 bands, 327 irreducible k-points): 6 s on 4 vCPUs (AMD EPYC).", "Together these used 3.0 vCPU-hours."]}}